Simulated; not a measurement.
{"formula": "Y5Pd2In4", "space_group": "Pbam", "property": "vacancy", "of": {"defect": "Y vacancy", "site": ["Y", "2a", 0, 0, 0], "charge": 0}, "method": {"name": "r²SCAN supercell, relaxed in a fixed cell", "program": "dft", "known_error": "In 25 pure metals the vacancy's energy was 0.3 eV from the measured one on average and up to 1.1 eV off; no alloy or metallic compound was checked, and of magnetic compounds only two oxides, whose O vacancies were 0.3 and 0.9 eV too high."}, "notes": ["It is in a supercell of 88 atoms that repeats every 10.9 Å.", "In the compound the chemical potential of Y is at most its element's, and wherever it is lower, the vacancy costs less by as much.", "An element's sites are numbered in the order in which the structure lists them."], "structure": {"cell": {"a": 8.063, "b": 18.204, "c": 3.655}, "sites": [["Y", "2a", 0, 0, 0], ["Y", "4g", 0.117, 0.4171, 0], ["Y", "4g", 0.241, 0.2193, 0], ["Pd", "4h", 0.0248, 0.3044, 0.5], ["In", "4h", 0.0786, 0.8497, 0.5], ["In", "4h", 0.2096, 0.5688, 0.5]], "relaxed_in": "r²SCAN", "starting_structure": "a calculated one from the Materials Project"}, "values": {"formation_energy_with_its_atom_put_in_its_element_eV": 1.79, "the_same_with_no_atom_moved_eV": 2.06, "element_as": "hcp Y (space group P6_3/mmc, ferromagnetic in r²SCAN, unlike the real metal; the moments lower that metal by about 40 meV per Y atom)", "change_of_net_moment_muB": 0.0}, "ground_state": {"method": "r²SCAN", "program": "dft", "energy_above_hull_meV_per_atom": 0, "magnetic_order": "none"}, "notes_on_the_results": {"notes": ["Of the sites that DFT relaxed, the cheapest is Y1.", "Relaxing moves the nearest atoms: 8 In by between 0.06 Å inwards and 0.06 Å outwards; 4 Y by 0.05 to 0.29 Å inwards.", "A learned potential (PET-OMat) gave DFT its first guesses, and found no other low minimum by pushing the atoms around this vacancy. Also relaxed: Y2, 0.30 eV higher (its largest move is Y's 0.35 Å). That comparison is only on the relaxation's coarser k-points. A further site was relaxed only with that potential, which puts Y3 higher, though it can misrank them."]}, "run_times": {"this_property": ["The learned potential PET-OMat, relaxations of a supercell with a vacancy (87 atoms, 3 defect positions): 53 s on 16 vCPUs (AMD EPYC).", "r²SCAN relaxation in a fixed cell, 4 runs (8 k-points): from 43 s (88 atoms, 4 steps) to 1.9 min (87 atoms, 5 steps) on 16 vCPUs (AMD EPYC), summing to 4.8 min.", "r²SCAN single point, 10 runs: from 30 s (22 atoms, 288 k-points) to 3.5 min (87 atoms, 8 k-points, spin-polarised) on 16 vCPUs (AMD EPYC), summing to 20 min.", "r²SCAN single point (22 atoms, 32 k-points): 28 s on 4 vCPUs (AMD EPYC).", "Together these used 7.0 vCPU-hours.", "Its runs, timed or not, include those on the perfect crystal, but not any shared ones behind its element's energy."]}}